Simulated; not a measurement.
{"formula": "TaMoO4", "space_group": "I4_1md", "property": "Bader charges", "method": {"name": "r²SCAN+U (U = 2.7 eV on Mo), with Bader's analysis of the density", "program": "our DFT code", "known_error": "In our tests on over 100 crystals, our DFT code's and VASP's mean charges of an element differed by 0.01 e in the median, and by about 0.3 e at most, in perchlorates, where our DFT code's match a calculation with all the electrons."}, "notes": ["Sites are numbered by element in the order of the structure's list, and are given only where an element's atoms differ by 0.05 e or more.", "A Bader charge is not an oxidation state: in a salt it's usually smaller, and in an alloy it also counts how the atoms share the space.", "Our own script averages the atoms' charges, and gives any maximum of the density on a bond between two like atoms of a non-metal or metalloid to those atoms.", "The values leave out spin–orbit coupling.", "The remaining notes are on the crystal's structure and ground state.", "The gap in r²SCAN+U may be too narrow, but a U on Mo or W can also open a gap in a crystal that is really a metal.", "r²SCAN+U can choose the wrong magnetic order, or give one to a crystal that really has none.", "A U can give moments to a compound with one d electron that really has none, as it does the metal SrVO₃, and VO₂, whose ions really pair."], "caution": "The crystal's structure or ground state is in some doubt; see the notes after the results.", "values": {"mean_charges_e": {"Ta": 2.93, "Mo": 2.06, "O": -1.25}, "charges_of_unlike_sites_e": {"O1": -1.22, "O2": -1.28}, "mean_basin_volumes_Å3": {"Ta": 9.2, "Mo": 11.4, "O": 12.3}}, "structure": {"cell": {"a": 6.888, "c": 5.902}, "sites": [["Ta", "4a", 0, 0, 0], ["Mo", "4a", 0, 0, 0.4732], ["O", "8b", 0, 0.2853, 0.47], ["O", "8b", 0, 0.2933, 0.9969]], "relaxed_in": "r²SCAN+U (U = 2.7 eV on Mo)", "starting_structure": "a guess, made by putting other elements into another crystal's structure, and relaxing or resizing it with learned potentials"}, "ground_state": {"method": "r²SCAN+U", "program": "our DFT code", "energy_above_hull_meV_per_atom": 205, "magnetic_order": "ferromagnetic"}, "notes_on_the_results": {"notes": ["The remaining notes are on the crystal's structure and ground state.", "The crystal lies 205 meV per atom above another structure of this formula, one from our own calculations in space group P-42_1m.", "The gap depends on the magnetic order: on the k-points of the final runs in r²SCAN+U, an order with opposed spins at +5.3 meV per Mo has a gap about 0.4 eV wider than the given order's."]}, "run_times": {"this_property": ["Our DFT code, r²SCAN+U single point with Bader charges (12 atoms, 256 k-points, spin-polarised): 46 s on 4 vCPUs (AMD EPYC)."]}}